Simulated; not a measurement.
{"formula": "YMnGe", "space_group": "P4/nmm", "property": "magnetic ground state among collinear orders", "method": {"name": "r²SCAN", "program": "dft", "known_error": "On metals of V to Ni other than oxides and halides in our tests, it told rightly whether a magnet has a net moment or is an antiferromagnet in 82 of 96, made strong magnets' net moments 14% too large on average, and gave moments to 13 of 22 that have no magnetic order. Its competing phases and elements may have used any of our builds. Put on one zero, their energies agreed within 0.13 meV per atom in nine of ten, but about one magnetic run in fifty ended in another state."}, "notes": ["The moments are spins alone, and a site's is that within a sphere whose radius is about 0.4 of its atom's shortest bond.", "Plain r²SCAN's moments in the antiferromagnetic metals that we tested were about right where the measured ones are large, but 1 to 2 μB too high where those are about 2 μB or less. Plain r²SCAN also gives moments, small or large, to many metals that have no magnetic order.", "r²SCAN's large moments on Mn made several metals' volumes over 5% too large in our tests."], "caution": "Some of these results are doubtful; see the notes after them.", "values": {"magnetic_order": "antiferromagnetic", "kind_of_order_is_decided_in_this_method": true, "net_moment_μB_per_formula_unit": 0.0, "site_moments_μB": {"Mn": [3.78, -3.78]}, "list_of_orders": [{"order": "the ground state's order (spins opposed in all of the Mn–Mn pairs at 2.89 Å and none at 7.35 Å)", "energy_meV_per_magnetic_atom": -78}, {"order": "spins opposed in all of the Mn–Mn pairs at 2.89 Å and half at 7.35 Å", "energy_meV_per_magnetic_atom": -54}, {"order": "spins opposed in all of the Mn–Mn pairs at 2.89 Å and all at 7.35 Å", "energy_meV_per_magnetic_atom": -29}, {"order": "spins opposed in half of the Mn–Mn pairs at 2.89 Å and all at 7.35 Å", "energy_meV_per_magnetic_atom": -2.4}, {"order": "parallel spins", "energy_meV_per_magnetic_atom": 0}]}, "structure": {"origin_choice": 2, "cell": {"a": 4.075, "c": 7.236}, "sites": [["Y", "2c", 0.25, 0.25, 0.3481], ["Mn", "2a", 0.75, 0.25, 0], ["Ge", "2c", 0.25, 0.25, 0.7725]], "relaxed_in": "r²SCAN", "starting_structure": "a calculated one from the Alexandria database"}, "ground_state": {"method": "r²SCAN", "program": "dft", "energy_above_hull_meV_per_atom": 0}, "notes_on_the_results": {"notes": ["By their coarse meshes of k-points, the list's energies can be several meV off.", "Spins are opposed in all of the Mn–Mn pairs at 2.88 Å and in none at 4.07 Å. The spins form alternating (100) layers, 2.0 Å apart.", "This is the lowest state found from ten collinear starts. The list's distances and energies, per Mn, are from rougher runs with fewer k-points, on the structure relaxed from parallel spins. With the two compared states relaxed and with the full k-points, this state lies 115 meV per Mn below parallel spins. The list leaves out further states, from +19.3 up."]}}